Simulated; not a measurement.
{"formula": "Na3Fe3(PO4)4", "space_group": "C2/c", "property": "altermagnetism and spin splitting", "method": {"name": "r²SCAN+U (U = 2.5 eV on Fe)", "program": "dft", "known_error": "Its classing of a given order agreed with a second analysis for all 137 antiferromagnets in our tests, so it is as sure as the calculated order and structure."}, "notes": ["These values belong to the calculated collinear order, which may well not be the real one, and another order would have others.", "The remaining notes are on the crystal's structure and ground state.", "A non-collinear magnetic order, of which none was calculated, may be lower.", "In our tests on oxides, the gap in r²SCAN with a U missed measured ones by 0.5 eV on average, and was about as often too wide as too narrow.", "r²SCAN+U can choose the wrong magnetic order, or give one to a crystal that really has none."], "values": {"is_altermagnet": false, "largest_spin_moment_within_a_sphere_μB": 4.02, "best_other_order_less_best_altermagnet_meV_per_magnetic_atom": -4.2}, "structure": {"cell": {"a": 19.561, "b": 6.408, "c": 10.613, "beta": 91.73}, "sites": [["Na", "4e", 0, 0.6276, 0.25], ["Na", "8f", 0.0829, 0.1375, 0.471], ["Fe", "4c", 0.25, 0.25, 0], ["Fe", "8f", 0.156, 0.4754, 0.2479], ["P", "8f", 0.0867, 0.3399, 0.9905], ["P", "8f", 0.2019, 0.0214, 0.7425], ["O", "8f", 0.0249, 0.2088, 0.9581], ["O", "8f", 0.0832, 0.4549, 0.1187], ["O", "8f", 0.0948, 0.4881, 0.3878], ["O", "8f", 0.1513, 0.2008, 0.9934], ["O", "8f", 0.1577, 0.2116, 0.7136], ["O", "8f", 0.1574, 0.1644, 0.2744], ["O", "8f", 0.2436, 0.4433, 0.1467], ["O", "8f", 0.2463, 0.4805, 0.8647]], "relaxed_in": "r²SCAN+U (U = 2.5 eV on Fe)", "starting_structure": "a measured one from the Crystallography Open Database"}, "ground_state": {"method": "r²SCAN+U", "program": "dft", "energy_above_hull_meV_per_atom": 0, "magnetic_order": "antiferromagnetic"}, "notes_on_the_results": {"notes": ["In the calculated order, spins are opposed in all of the Fe1–Fe2 pairs at 3.56 Å and in half at 3.65 Å. An element's sites are numbered as they come in the structure. The real crystal's pattern can be another.", "It isn't an altermagnet, since a translation takes one spin's atoms to the other's, which makes the two spins' bands the same at every k-point. Of the orders that were searched, the best altermagnet lies 4.2 meV per Fe higher. That compares the best order of each sort on the structure and k-points of the search's rougher runs, and so leaves out what each gains by relaxing."]}}